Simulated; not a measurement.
{"formula": "Ti4AsN2", "space_group": "Cmcm", "property": "relaxed structure and formation energy", "method": {"name": "r²SCAN", "program": "dft", "known_error": "On compounds other than oxides and halides in our tests, it missed measured formation enthalpies by 0.06 eV per atom and volumes by 1.6% on average. Its competing phases and elements may have used any of our builds. Put on one zero, their energies agreed within 0.13 meV per atom in nine of ten, but about one magnetic run in fifty ended in another state."}, "notes": ["A learned potential took the relaxation's first steps, and DFT finished it. No distortion of lower symmetry was looked for, except any that an order of spins or orbitals brings, so the crystal may be unstable against one.", "The hull is built from a list of measured and predicted phases of these elements, in the same method. Most of those were relaxed by a learned potential and then loosely by DFT, which in a few left the potential's cell as it was.", "In our tests the cohesive energies of 22 transition metals missed by 0.4 eV per atom on average, and a compound carries its elements' errors in proportion.", "The states at the Fermi level are averaged over about 0.1 eV.", "A label such as Ti1 counts that element's sites, in the structure's order.", "The formation energy is relative to ω-Ti (lower in r²SCAN than its usual form), black As (not its usual form) and N₂ molecules.", "Our list of phases has no other structure of this formula, so none was compared."], "structure": {"cell": {"a": 3.24, "b": 10.078, "c": 10.535}, "sites": [["Ti", "4a", 0, 0, 0], ["Ti", "4c", 0, 0.4192, 0.25], ["Ti", "8f", 0, 0.2593, 0.6043], ["As", "4c", 0, 0.1104, 0.25], ["N", "8f", 0, 0.3655, 0.0622]], "relaxed_in": "r²SCAN", "before_relaxation": {"source": "a calculated one from the Alexandria database", "space_group": "Cmcm", "cell": {"a": 3.256, "b": 10.091, "c": 10.613}, "sites": [["Ti", "4a", 0, 0, 0], ["Ti", "4c", 0, 0.4189, 0.25], ["Ti", "8f", 0, 0.2596, 0.6041], ["As", "4c", 0, 0.111, 0.25], ["N", "8f", 0, 0.3655, 0.0622]]}}, "values": {"formation_energy_eV_per_atom": -1.492, "energy_above_hull_meV_per_atom": 61, "cohesive_energy_eV_per_atom": 5.95, "band_gap_eV": 0.0, "states_at_fermi_level_per_eV_per_atom": 0.46, "unenhanced_sommerfeld_coefficient_mJ_per_K2_per_mol_of_atoms": 1.09, "density_g_per_cm3": 5.68, "volume_Å3_per_atom": 12.29, "magnetic_order": "none", "dimensions_of_bonding": 3, "is_polar": false, "nearest_neighbours_Å": {"Ti–N": 2.05, "Ti–As": 2.52}, "neighbours": {"Ti1": "4 N at 2.21 Å, 12 Ti at 2.83 to 3.24 Å and 2 As at 2.86 Å [TiN₄As₂ octahedron, angles 86 to 94°]", "Ti2": "2 N at 2.05 Å (149° apart), 2 As at 2.52 Å and 10 Ti (4 at 2.87, 4 at 3.20 and 2 at 3.24 Å) [1 more As at 3.11 Å]", "Ti3": "3 N (1 at 2.05 and 2 at 2.10 Å), 2 As at 2.59 Å and 10 Ti at 2.74 to 3.24 Å", "As": "8 Ti (2 at 2.52, 4 at 2.59 and 2 at 2.86 Å)", "N": "6 Ti (2 at 2.05, 2 at 2.10 and 2 at 2.21 Å)"}, "lowest_mixture_of_other_formulas": [{"formula": "Ti3AsN", "space_group": "Cmcm", "share_of_atoms": 0.536, "formation_energy_eV_per_atom": -1.397, "structure_is_from": "Alexandria"}, {"formula": "Ti6N5", "space_group": "C2/m", "share_of_atoms": 0.393, "formation_energy_eV_per_atom": -1.854, "structure_is_from": "Alexandria"}, {"formula": "TiAs", "space_group": "P6_3/mmc", "share_of_atoms": 0.071, "formation_energy_eV_per_atom": -1.06, "structure_is_from": "the Materials Project"}], "energy_above_that_mixture_meV_per_atom": 61}, "notes_on_the_results": {"notes": ["Through its 2 As and 4 N, Ti1 shares edges with 12 Ti, and corners with 10 Ti (Ti–N/As–Ti 134 to 175°). Through its 2 As and 2 N, Ti2 shares edges with 6 Ti, and corners with 12 Ti (Ti–N/As–Ti 80 to 164°). Through its 2 As and 3 N, Ti3 shares edges with 9 Ti, and corners with 11 Ti (Ti–N/As–Ti 87 to 175°).", "No lower state came from starting with parallel or opposed spins."]}, "run_times": {"relaxation_and_ground_state": ["The learned potential PET-MAD, first guess at the structure, which DFT may not use (14 atoms): 11 s on 4 vCPUs (AMD EPYC).", "r²SCAN single point, 5 runs (14 atoms): from 14 s (192 k-points, light settings) to 27 s (192 k-points, spin-polarised, light settings) on 4 vCPUs (AMD EPYC), summing to 1.7 min.", "r²SCAN single point, 6 runs: from 11 s (14 atoms, 576 k-points) to 24 s (28 atoms, 96 k-points, spin-polarised, light settings) on 16 vCPUs (AMD EPYC), summing to 1.7 min.", "r²SCAN relaxation (14 atoms, 240 k-points, 7 steps): 17 s on 16 vCPUs (AMD EPYC).", "r²SCAN single point with band energies (14 atoms, 288 k-points, bands at 240 k-points): 11 s on 16 vCPUs (AMD EPYC).", "Together these used 42 vCPU-minutes."]}}